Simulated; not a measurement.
{"formula": "HgCd7Te8", "space_group": "F-43m", "property": "core-level shift in X-ray photoemission", "of": {"line": "Cd 3d", "reference": "cadmium, in space group 194"}, "method": {"name": "r²SCAN without spin–orbit coupling, with a core electron taken out of one atom in a supercell of 64 atoms, and the valence electrons relaxed (ΔSCF). Our own script subtracts the reference crystal's result", "program": "VASP 6.6.1, with our DFT code and pydefect 0.10.1 for a charged supercell's images", "known_error": "In our tests on 31 lines of mostly covalent crystals with a gap and no oxygen or halogen, it missed the measured shifts by 0.3 eV on average, usually too high, and by about 0.9 in diamond, AlN and ZnS, while in ionic oxides most shifts were about 1 eV too high."}, "notes": ["The hole leaves the supercell charged. The screening part includes a correction of +0.19 eV for its periodic images, with the electrons' permittivity of 8.1 that our DFT code gives in r²SCAN.", "Counted from the valence band's top, as the known error's measurements of such crystals are too, a shift tells as much of that top as of the atom's charge. Counted from the Fermi level, as most spectra are, the line would lie higher by up to that top's real distance from the conduction band. The top is r²SCAN's, whose error differs between kinds of state, so a small shift between two crystals with unlike tops may be the functional's.", "If the valence band's top is mainly of the p states of Te, spin–orbit coupling would raise it, and the shift with it, by tenths of an eV.", "The sites of Cd are numbered as the structure lists them, and a value without a site is the mean over its atoms.", "A positive shift is a higher binding energy than the reference's. The initial-state part is from the level's depth in the ground state, and the screening part is positive where the hole is screened less well than in the reference. Satellites, vibrations and surfaces are left out.", "The level's depth is from the crystal's own cell, and the screening part from two runs of the supercell with the same settings, with the hole and without. There the hole's atom is a species of its own, and the others may have softer PAW files.", "The reference was calculated at its measured structure.", "The remaining notes are on the crystal's structure and ground state.", "Without spin–orbit coupling, a narrow gap in r²SCAN+rVV10 of a compound of Sb, Te, Hg or Tl can be too wide as well as too narrow.", "With spin–orbit coupling a gap in r²SCAN+rVV10 is usually too narrow, so it needn't be nearer the real one than the gap without."], "caution": "The crystal's structure or ground state is in some doubt; see the notes after the results.", "values": {"binding_energy_from_the_valence_band_top_eV": 404.66, "binding_energy_shift_eV": -0.54, "initial_state_part_eV": -1.32, "screening_part_eV": 0.78, "binding_energy_from_the_valence_band_top_by_site_eV": {"Cd1": 404.67, "Cd2": 404.65}, "binding_energy_shift_by_site_eV": {"Cd1": -0.53, "Cd2": -0.55}, "initial_state_part_by_site_eV": {"Cd1": -1.32, "Cd2": -1.32}, "screening_part_by_site_eV": {"Cd1": 0.79, "Cd2": 0.78}, "counted_from": "the valence band's top", "reference_counted_from": "the Fermi level"}, "structure": {"cell": {"a": 13.037}, "sites": [["Hg", "4a", 0, 0, 0], ["Cd", "4b", 0.5, 0.5, 0.5], ["Cd", "24g", 0.0003, 0.25, 0.25], ["Te", "16e", 0.375, 0.375, 0.375], ["Te", "16e", 0.8747, 0.8747, 0.8747]], "relaxed_in": "r²SCAN+rVV10", "starting_structure": "an ordered model of a disordered alloy, made by putting other elements into a structure from the Materials Project or the Crystallography Open Database and relaxing it with the learned potential PET-OMat"}, "ground_state": {"method": "r²SCAN+rVV10", "program": "our DFT code", "energy_above_hull_meV_per_atom": 2, "magnetic_order": "none"}, "notes_on_the_results": {"notes": ["The remaining notes are on the crystal's structure and ground state.", "The ground state's band edges weren't searched for again with spin–orbit coupling, so its gap with that may be too wide."]}, "run_times": {"this_property": ["Our DFT code, r²SCAN DFPT permittivity and Born charges with their ground state (16 atoms, 4×4×4 k-mesh, further k-points of its own for the field's response): 59 s on 16 vCPUs (AMD EPYC).", "pydefect, image-charge correction: 2 s on 4 vCPUs (AMD EPYC).", "Its runs, timed or not, include those on its reference."]}}